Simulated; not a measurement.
{"formula": "MnAlTe4", "space_group": "P2/m", "property": "one free layer's structure and bands, and the energy to peel it off the crystal", "method": {"name": "r²SCAN+rVV10", "program": "dft", "known_error": "Layers with moments or a Hubbard U are all but untested against measurement, and in our tests of r²SCAN+rVV10 on others its exfoliation energies lay within the wide scatter of measurements for three crystals and 35% under the one measurement for a fourth, and of gapless layers only graphene has been compared, whose work function it put 0.3 eV too low."}, "notes": ["Energies are for each Å² that the layer has in the crystal.", "The layer's values leave out spin–orbit coupling.", "The free layer keeps the order of spins that it has within the crystal, and no other was tried.", "r²SCAN can give a metal moments that the real one lacks, so the layer's may be false, and so may the bands that it has with them.", "The crystal's spins or orbitals distort it. The bulk structure given here averages that out, but the layer keeps it, and its strain and contacts are counted from the distorted crystal.", "The shortest contact between the crystal's layers is Te–Te.", "The layer was relaxed with about 14 Å of vacuum between its images, keeping its symmetry, and wasn't tested for distortions or unstable vibrations. Its cell is converged to about 0.3% by its stress, with any steps made between relaxations in fixed cells.", "The space group and the ground state are the bulk crystal's, as are the sizes of the errors in the later notes, though their warnings about the method hold for the layer too.", "The remaining notes are on the crystal's structure and ground state.", "r²SCAN+rVV10 can give a metal moments that are too large, or that the real one lacks, and can choose the wrong order."], "caution": "Some of these results are doubtful; see the notes after them.", "values": {"exfoliation_energy_meV_per_Å2": 20.7, "exfoliation_energy_meV_per_atom": 92, "exfoliation_energy_without_relaxing_the_layer_meV_per_Å2": 28.7, "layer_band_gap_eV": 0.0, "layer_states_at_fermi_level_per_eV_per_atom": 0.26, "layer_work_function_eV": 5.32, "layer_magnetic_order": "antiferromagnetic", "layer_thickness_between_outermost_nuclei_Å": 3.36, "layer_strain_when_freed_percent": {"least": -5.5, "greatest": -3.3}, "layer_spacing_in_the_crystal_Å": 6.02, "shortest_contact_between_layers_Å": 3.68}, "structure": {"free_layer": {"layer_group_in_its_standard_setting": "p2/m11", "cell": {"a": 3.696, "b": 26.441, "gamma": 90.0}, "columns": ["element", "x", "y", "height_Å", "moment_within_its_sphere_μB"], "atoms": [["Mn", 0.0, 0.1253, -0.01, -3.41], ["Mn", 0.0, 0.6253, -0.01, 3.41], ["Mn", 0.0, 0.3747, 0.01, 3.41], ["Mn", 0.0, 0.8747, 0.01, -3.41], ["Al", 0.5, 0.0, 0.0, -0.04], ["Al", 0.5, 0.25, 0.0, 0.0], ["Al", 0.5, 0.5, 0.0, 0.04], ["Al", 0.5, 0.75, 0.0, 0.0], ["Te", 0.0, 0.2947, -1.679, -0.09], ["Te", 0.0, 0.7947, -1.679, 0.09], ["Te", 0.0, 0.0451, -1.675, 0.09], ["Te", 0.0, 0.5451, -1.675, -0.09], ["Te", 0.5, 0.166, -1.634, 0.12], ["Te", 0.5, 0.666, -1.634, -0.12], ["Te", 0.5, 0.4153, -1.612, -0.12], ["Te", 0.5, 0.9153, -1.612, 0.12], ["Te", 0.5, 0.0847, 1.612, 0.12], ["Te", 0.5, 0.5847, 1.612, -0.12], ["Te", 0.5, 0.334, 1.634, -0.12], ["Te", 0.5, 0.834, 1.634, 0.12], ["Te", 0.0, 0.4549, 1.675, -0.09], ["Te", 0.0, 0.9549, 1.675, 0.09], ["Te", 0.0, 0.2053, 1.679, 0.09], ["Te", 0.0, 0.7053, 1.679, -0.09]], "relaxed_in": "r²SCAN+rVV10"}, "bulk_crystal": {"cell": {"a": 6.018, "b": 3.909, "c": 6.833, "beta": 90.7}, "sites": [["Mn", "1a", 0, 0, 0], ["Al", "1f", 0, 0.5, 0.5], ["Te", "2m", 0.2589, 0, 0.678], ["Te", "2n", 0.25, 0.5, 0.1633]], "relaxed_in": "r²SCAN+rVV10", "starting_structure": "a calculated one from the Alexandria database"}}, "ground_state": {"method": "r²SCAN+rVV10", "program": "dft", "energy_above_hull_meV_per_atom": 74, "magnetic_order": "antiferromagnetic", "kind_of_order_is_decided_in_this_method": false}, "notes_on_the_results": {"notes": ["The cell given is the layer's magnetic one, with 2 times the area of its chemical cell.", "The layer's energy falls unusually far as it relaxes. That may mean that its electrons have settled in another state than the crystal's, and then its values are false.", "The remaining notes are on the crystal's structure and ground state.", "The magnetic order is undecided, since the lowest states are too close to rank with confidence.", "In its magnetic order, a distortion shifts atoms by up to 0.03 Å, which is averaged out in the structure that is given."]}, "run_times": {"this_property": ["r²SCAN+rVV10 single point, 11 runs (24 atoms, spin-polarised): from 42 s (28 k-points, cell with vacuum) to 2.5 min (308 k-points) on 16 vCPUs (AMD EPYC), summing to 17 min.", "r²SCAN+rVV10 relaxation in a fixed cell, 6 runs (24 atoms, 28 k-points, spin-polarised, cell with vacuum): from 63 s (4 steps) to 1.7 min (5 steps) on 16 vCPUs (AMD EPYC), summing to 7.8 min.", "r²SCAN+rVV10 single point with band energies (24 atoms, 45 k-points, bands at 66 k-points, spin-polarised, cell with vacuum): 3.3 min on 16 vCPUs (AMD EPYC).", "Together these used 7.5 vCPU-hours."]}}